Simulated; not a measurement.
{"formula": "K4CaU3O12", "space_group": "Im-3m", "property": "Bader charges", "method": {"name": "r²SCAN, with Bader's analysis of the density", "program": "our DFT code", "known_error": "In our tests on over 100 crystals, our DFT code's and VASP's mean charges of an element differed by 0.01 e in the median, and by about 0.3 e at most, in perchlorates, where our DFT code's match a calculation with all the electrons."}, "notes": ["A Bader charge is not an oxidation state: in a salt it's usually smaller, and in an alloy it also counts how the atoms share the space.", "Our own script averages the atoms' charges, and gives any maximum of the density on a bond between two like atoms of a non-metal or metalloid to those atoms.", "The values leave out spin–orbit coupling.", "The remaining notes are on the crystal's structure and ground state.", "Where empty 5f levels set the gap, that in r²SCAN can be far narrower than a hybrid functional's, and we haven't tested it against measurement.", "With spin–orbit coupling a gap in r²SCAN is usually too narrow, so it needn't be nearer the real one than the gap without."], "structure": {"cell": {"a": 8.602}, "sites": [["K", "8c", 0.25, 0.25, 0.25], ["Ca", "2a", 0, 0, 0], ["U", "6b", 0, 0.5, 0.5], ["O", "12d", 0.25, 0, 0.5], ["O", "12e", 0.2734, 0, 0]], "relaxed_in": "r²SCAN", "starting_structure": "a measured one from the Crystallography Open Database"}, "values": {"mean_charges_e": {"K": 0.86, "Ca": 1.63, "U": 2.98, "O": -1.17}, "mean_basin_volumes_Å3": {"K": 18.7, "Ca": 12.0, "U": 14.1, "O": 15.7}}, "ground_state": {"method": "r²SCAN", "program": "our DFT code", "energy_above_hull_meV_per_atom": 0, "magnetic_order": "none"}, "run_times": {"this_property": ["Our DFT code, r²SCAN single point with Bader charges (20 atoms, 5×5×5 k-mesh): 23 s on 4 vCPUs (AMD EPYC)."]}}